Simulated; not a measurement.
{"formula": "MgZn4Se5", "space_group": "P3m1", "property": "point defect", "of": {"defect": "Se vacancy", "site": ["Se", "1a", 0, 0, 0.1271]}, "method": {"name": "r²SCAN supercell at one k-point, searched from several starting structures in PBEsol, corrected for its size, and set against HSE06's band edges", "program": "VASP 6.6.1, with our DFT code for the band edges and the permittivity, and pydefect 0.10.1 for the correction", "known_error": "Seven anion vacancies' levels were 0.6 eV from measured ones on average; formation energies were 0.5 eV off for Schottky and Frenkel pairs, nearly all in halides, and a like calculation of neutral oxygen vacancies was 0.8 eV off."}, "notes": ["The remaining notes are on the crystal's structure and ground state.", "The gap in r²SCAN is typically 20 to 30% too narrow, by our tests."], "caution": "Some of these results are doubtful; see the notes after them.", "values": {"host_band_gap_eV": 2.51, "stable_charges": null, "transition_levels": [{"charges": "+2/+1", "above_valence_band_eV": null, "below_conduction_band_eV": null}], "formation_energy_with_fermi_level_at_valence_band_top_eV": {"+2": -0.74, "+1": null}, "formation_energy_with_fermi_level_in_mid_gap_eV": 1.77, "growth_for_these_energies": {"favours_the_defect": "most", "chemical_potentials_from_elements_at_0_K_eV": {"Se": -1.7}, "in_equilibrium_with": ["the phases into which the crystal would decompose, in its place", "elemental Zn", "solid ZnSe from the Materials Project"]}, "opposite_growth": {"chemical_potentials_from_elements_at_0_K_eV": {"Se": -0.03}, "in_equilibrium_with": ["the phases into which the crystal would decompose, in its place", "solid MgSe from the Materials Project", "solid MgSe₂ from the Materials Project"], "adds_to_formation_energy_eV": 1.67}}, "structure": {"cell": {"a": 4.038, "c": 33.209}, "sites": [["Mg", "1a", 0, 0, 0], ["Mg", "1a", 0, 0, 0.2048], ["Zn", "1a", 0, 0, 0.4056], ["Zn", "1a", 0, 0, 0.6024], ["Zn", "1a", 0, 0, 0.7991], ["Zn", "1b", "1/3", "2/3", 0.1023], ["Zn", "1b", "1/3", "2/3", 0.3072], ["Zn", "1b", "1/3", "2/3", 0.504], ["Zn", "1b", "1/3", "2/3", 0.7008], ["Zn", "1b", "1/3", "2/3", 0.8974], ["Se", "1a", 0, 0, 0.1271], ["Se", "1a", 0, 0, 0.3315], ["Se", "1a", 0, 0, 0.5283], ["Se", "1a", 0, 0, 0.7251], ["Se", "1a", 0, 0, 0.9222], ["Se", "1b", "1/3", "2/3", 0.0285], ["Se", "1b", "1/3", "2/3", 0.2334], ["Se", "1b", "1/3", "2/3", 0.4299], ["Se", "1b", "1/3", "2/3", 0.6267], ["Se", "1b", "1/3", "2/3", 0.8234]], "relaxed_in": "r²SCAN", "starting_structure": "a calculated one from the Alexandria database"}, "ground_state": {"method": "r²SCAN", "program": "our DFT code", "energy_above_hull_meV_per_atom": 14, "magnetic_order": "none"}, "notes_on_the_results": {"notes": ["Charges from +2 to 0 were calculated, in a supercell of 180 atoms whose images lie 12.1 Å apart. There, at one mean-value k-point, away from Γ, VASP relaxed ten defect structures with PBEsol, and then, with r²SCAN, the best at each charge that the defect held. A relaxation stops, often at its first step in the second functional, once it is predicted to gain under 4 meV more in the first or 8 meV in the second, and that gain is counted. One that runs out of steps may have up to 50 meV left. The size correction (after Kumagai and Oba) uses a static permittivity taken as 8.8 to 8.9 by axis. In our DFT code's perturbation theory with r²SCAN a polar vibration is too near zero in frequency to fix the permittivity, and that vibration is taken as real and very soft. Of three sites it is on the one that is lowest at a charge of +2, by 0.05 and 0.13 eV in PBEsol. Its other charges were started only there, and on another site its levels may differ. Of the ten sites that Se has, only three were calculated.", "Aligned by the mean electrostatic potential, HSE06's valence-band top lies 0.34 eV below r²SCAN's, and its conduction-band bottom 0.19 eV above r²SCAN's, whose gap is 1.99 eV with the supercell's settings. Unless it is said below, a deep level stays put while those edges move, so its depth changes by that edge's shift.", "The level (+2/+1) isn't settled: at a charge of +1, the search for a trapped electron found only one that has at most a quarter of its orbital on any one atom, and whose depth this method can't give. Such a carrier can still be a small polaron that one atom shares with its neighbours. By r²SCAN or r²SCAN+rVV10, with the self-interaction taken out, most that we examined had over two thirds of their orbital on seven atoms. Whatever that state's energy, the charges +2 and 0 cross 1.51 eV above the valence-band top and 1.00 eV below the conduction-band bottom.", "At a charge of +2, one Mg atom nearby moves 1.4 Å away from the site, and then has 4 Se at 2.44 to 2.72 Å. At a charge of 0, its 3 nearest Zn (at first 2.47 Å away) move by up to 0.6 Å outwards and 0.6 Å inwards, and its nearest Mg (at first 2.58 Å away) moves about 0.4 Å inwards.", "These energies put the crystal 14 meV per atom above its competing phases of other formulas, which is within the functional's error, so it is taken as level with them, which narrows the chemical potentials' range or fixes them.", "No run was made at a negative charge, since the search stops where PBEsol shows no level of the defect's own for more electrons, so such a state isn't ruled out.", "These further numbers aren't settled. A state at a charge of +1 isn't counted, since a carrier might trap itself more deeply. If it is counted, then by r²SCAN's own states, at +2, +1 and 0, the metastable (+2/+1) lies 0.49 eV below the conduction-band bottom. At a charge of +1 the search for a trapped electron found one that is bound by 0.58 eV, but only 17% of it lies on its leading atom. The distortion that traps the electron costs 0.91 eV, so that its light would peak at 1.02 eV.", "Whether a charge more negative than +1 is stable isn't known, since that turns on an energy that this method can't give.", "These numbers aren't settled, and are only for information. The charges that came out stable are +2 and 0. With the Fermi level at the valence-band top, the formation energy came out at 1.66 eV or less at a charge of +1 and 2.28 eV at 0. A bound isn't a run's energy, but that of the next charge with a weakly bound carrier added. Counted from the valence-band top, the runs put the level (+2/0) at 1.51 eV.", "With the Fermi level less than 0.37 eV above the valence-band top its energy is below zero, so it would form until it had pushed the Fermi level back.", "Only the nearest neighbours are listed, so longer bonds may be left out. HSE06 often makes so wide a gap too narrow, by a few tenths of an eV or, in the widest, by over 2 eV, so levels may lie further from one edge or both than is given, and one just inside the true gap may be missed. The edges' error also passes into the formation energies of charged states, and of those with a shallow or localised carrier."]}, "run_times": {"this_property": ["Our DFT code, r²SCAN single point (20 atoms, 36 k-points): 57 s on 4 vCPUs (AMD EPYC 7R43).", "Our DFT code, HSE06 single point (20 atoms, 36 k-points): 2.8 min on 16 vCPUs (AMD EPYC).", "Our DFT code, r²SCAN single point with band energies (20 atoms, 49 k-points, bands at 4 k-points): 25 s on 4 vCPUs (AMD EPYC).", "Our DFT code, r²SCAN DFPT Γ-point phonons, permittivity and Born charges with their ground state (20 atoms, 49 k-points, further k-points of its own for the field's response): 3.8 min on 16 vCPUs (AMD EPYC).", "pydefect, finite-size charge corrections, 14 runs: 2 to 10 s each on 4 vCPUs, summing to 55 s.", "Its runs, timed or not, include those on the perfect crystal, and any on an element, but not those behind its hull of competing phases."]}}